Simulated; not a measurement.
{"defect": "N in place of O", "place": "0.7 Å into the amorphous SiO₂ from interface 1, amorphous HfO₂ under amorphous SiO₂", "stack": "amorphous HfO₂ on amorphous SiO₂", "series": ["N on the O site in a stack of amorphous HfO₂ on amorphous SiO₂, by its depth at interface 1, amorphous HfO₂ under amorphous SiO₂"], "model": "The clean cell has 225 atoms and is 11.0 × 11.0 Å in the plane. It repeats 12 Å of amorphous HfO₂ and 12 Å of amorphous SiO₂, with no vacuum. The periodic stack has 12 Å of amorphous HfO₂ and 12 Å of amorphous SiO₂, with two abrupt interfaces and no hydrogen. Both glasses were melted and quenched together, with walls to keep their cations from mixing, on the learned potential NEP89, and then annealed on the learned potential PET-MAD, while a restraint kept the layers from polarising along the normal. This one was chosen from 12 that r²SCAN relaxed, by their energies, gaps, built-in fields and odd coordinations. r²SCAN aged it by keeping whichever of 441 local disturbances lowered it, and relaxed its atoms and its period at a fixed area. It is one model of many possible local structures.", "method": "Plane-wave PAW DFT in our DFT code, with waves that fade out about a cutoff of 510 eV and end at 561, the one k-point (¼, ¼, ¼) and 0.01 eV of Gaussian smearing. The meta-GGA r²SCAN and the screened hybrid HSE06 each relaxed all the atoms, at a fixed lattice. The learned potential PET-MAD, which knows no charge, relaxed 48 starts near this site and proposed 11 forms. Rough neutral single points, and then the relaxed states' orbitals, suggested which charges could be stable with the Fermi level between about -0.8 and 6.6 eV on HSE06's scale below. No charge past ±4 was tried, nor past ±2 in a cell that differs from the clean one only by an O atom or an added H. This case is an exception, as its search went on to +5. r²SCAN relaxed the likeliest forms, and some that were built by rule, with the charge +5, +3, +2, +1, 0 or −1. In each charge that it held, it also relaxed any new form among the lowest two that another learned potential found from those forms and 32 or more distortions. That search had two rounds, whose starts and forms are counted together, repeats included. The second had more and other distortions, and handed up to twice as many forms to r²SCAN. There were also starts with the guest bonded to nearby O atoms, as nitrite, sulfite or selenite, and with any H of its own as a proton beside it. HSE06 relaxed the lowest of them and further starts, with the charge +5, +1, 0 or −1. Each charge's lowest state was then solved again, in every functional, with a free spin and a search for lower electronic states. A charge counts only if it stays at the defect. Its periodic images are removed by this study's own solution of Komsa and Pasquarello's model, with a Gaussian charge and a fitted dipole between layers of calculated permittivity, lined up at the far atoms. As a check, HSE06 relaxed each state again in a cell of twice the area, without that search. A layer's band edges are calculated apart, in the same functional on a k-mesh, and lined up by the potential at its inner atoms. They are the bulk material's, and lack a thin layer's confinement, though a monolayer's are those of the lone sheet. A crystal's have r²SCAN's shift from spin–orbit coupling, which nothing else has, and a glass's lie in the tails of its bands. No energy has vibrations or temperature.", "known_errors": "Against 10 measured levels of dangling bonds at Si and SiC under SiO₂, HSE06 was 0.58 eV off on average (28% of the gap). That failed our check, as it did no better between like cases than predicting no change. On Si its +1/0 levels were on average 0.31 eV too low (28%), and its 0/−1 levels 0.13 eV too high (12%). On SiC those of a C adatom over a second-layer C, which may not be the measured centre, were 2.01 eV too high (62%). Against 46 measured levels of main-group defects in bulk crystals, placed in the middle of such stacks' channels, HSE06 gave a value for 43, and was 0.13 eV off on average (7% of the gap). That missed our marks, but beat predicting no change between like cases. Against 24 measured levels of transition metals placed likewise, HSE06 was 0.18 eV off on average (13% of the gap). That passed our check. Against 9 measured levels in insulators, which are less surely assigned, HSE06 gave a value for 7, and was 0.54 eV off on average (8% of the insulator's calculated gap), mostly too low. That missed our marks, but beat predicting no change between like cases. Against 36 measured valence offsets at insulators, HSE06 was 0.73 eV off on average (36% of their size), mostly too low. That missed our marks, but beat predicting no change between like cases. HSE06's isotropic hyperfine couplings were a median of 22% from 9 measured ones. That missed our marks, but beat predicting no change between like cases. This stack's HSE06 barrier for holes from amorphous HfO₂ into amorphous SiO₂, as a mean over its interfaces, is 0.37 eV (36%) under the median of 2 laboratories' measurements. A 4×4 k-mesh moved r²SCAN's formation energies of seven defects by up to 0.03 eV (about 1%) in a stack on Si that is 12 Å wide, and a Si vacancy's by 0.18 eV (about 5%) in one of 11 Å. The search for forms had one round unless the method says two, and it can miss a lower one, above all in a glass. After one round, a harder search put some charge over 0.1 eV lower in r²SCAN in 18 of 70 random defects, by 0.55 eV on average (19% of those formation energies) and up to 1.3. After two, a third round did so in 8 of 50 others, by 0.47 eV on average (23% of those formation energies) and up to 1.0. A state with fewer than two unpaired electrons had our DFT code's light search for lower electronic states, and its standard one lowered none of 180 such states. In 139 defects, VASP's r²SCAN levels on the same structures differed by 0.02 eV on average (0.8% of the first layer's HSE06 gap).", "notes": ["The defect may have further levels in its own layer's wider gap, since a charge whose orbital lies in the bands of amorphous HfO₂ can't be kept on it here."], "conventions": "Edges, levels and orbitals count from each functional's own valence edge of amorphous HfO₂, where that layer comes nearest to the defect. A formation energy has the Fermi level there, and exchanges atoms with N₂ molecules and O₂ molecules. Atoms keep their numbers in the clean stack. The near atoms' places count from the defect's centre, with z across the layers. Each is at its periodic image nearest that, so a bond may cross the cell's edge. An IAO charge is an atom's charge in our DFT code's intrinsic atomic orbitals. A distortion includes any shift of whole layers against each other, which so small a cell can exaggerate.", "the_site_in_the_clean_stack_in_HSE06": {"atoms": [{"atom": "O83", "bonds_angstrom": ["Si 1.652", "Si 1.665", "Hf 2.308"], "bond_angles_degrees": [113.9, 119.8, 126.2], "iao_charge": -0.89}]}, "band_edges_eV": {"HSE06": {"amorphous HfO₂": {"valence": 0.0, "conduction": 5.55}, "amorphous SiO₂": {"valence": -0.83, "conduction": 6.65}}, "HISS": {"amorphous HfO₂": {"valence": 0.0, "conduction": 6.36}, "amorphous SiO₂": {"valence": -0.93, "conduction": 7.61}}, "TASK": {"amorphous HfO₂": {"valence": 0.0, "conduction": 5.32}, "amorphous SiO₂": {"valence": -0.84, "conduction": 7.65}}, "r²SCAN": {"amorphous HfO₂": {"valence": 0.0, "conduction": 4.44}, "amorphous SiO₂": {"valence": -0.74, "conduction": 5.62}}}, "lowest held charges as the Fermi level rises through the gap of amorphous HfO₂": {"HSE06": ["+1", "0", "−1"], "HISS": ["+1", "0", "−1"], "TASK": ["+1", "0", "−1"], "r²SCAN": ["0", "−1"]}, "charge_transition_levels": [{"charges": "+1/0", "eV": {"HSE06": 0.69, "HISS": 0.97, "TASK": 0.16}, "against amorphous HfO₂": {"in the gap": ["HSE06", "HISS", "TASK"]}, "in_HSE06": {"both_charges_can_be_the_lowest": true, "mass_weighted_distortion_angstrom_root_u": 13.8, "note": "The two charges differ in their bonds, so the distortion and any relaxation energy include that rebonding, which may have a barrier.", "from the edges of amorphous HfO₂, eV": {"over_valence": 0.69, "under_conduction": 4.86}, "from the edges of amorphous SiO₂, eV": {"over_valence": 1.52, "under_conduction": 5.95}, "eV in a cell of twice the area": 0.6}}, {"charges": "0/−1", "eV": {"HSE06": 1.72, "HISS": 2.33, "TASK": 0.99, "r²SCAN": 1.04}, "against amorphous HfO₂": {"in the gap": ["HSE06", "HISS", "TASK", "r²SCAN"]}, "in_HSE06": {"both_charges_can_be_the_lowest": true, "mass_weighted_distortion_angstrom_root_u": 3.4, "from the edges of amorphous HfO₂, eV": {"over_valence": 1.72, "under_conduction": 3.83}, "from the edges of amorphous SiO₂, eV": {"over_valence": 2.55, "under_conduction": 4.92}, "at the fixed atoms of charge 0": {"vertical_level_eV": 3.27, "relaxation_energy_eV": 1.55}, "at the fixed atoms of charge −1": {"vertical_level_eV": 0.33, "relaxation_energy_eV": 1.39}, "eV in a cell of twice the area": 1.72}}], "U = E(q+1) + E(q−1) − 2E(q), in eV, by q": {"0": {"HSE06": 1.03, "HISS": 1.36, "TASK": 0.83}}, "charge_states": [{"charge": "+1", "formation_energy_eV": {"HSE06": 4.29, "HISS": 4.15}, "in_HSE06": {"net_spin_moment_mu_B": 0, "atoms": [{"atom": "N226", "bonds_angstrom": {"O180": 1.502, "Si134": 1.792, "Si131": 1.82, "Hf23": 2.261}, "bond_angles_degrees": [72.1, 98.9, 110.4, 111.5, 129.1, 131.3], "iao_charge": -0.63}, {"atom": "Hf28", "bonds_angstrom": {"O75": 2.013, "O115": 2.021, "O216": 2.042, "O183": 2.043, "O92": 2.107, "O212": 2.369}, "iao_charge": 1.59, "iao_charge_in_the_clean_stack": 1.59}, {"atom": "O89", "bonds_angstrom": {"Hf26": 1.979, "Hf31": 2.239, "Hf2": 2.239}, "bond_angles_degrees": [87.9, 109.2, 147.1], "iao_charge": -0.78, "iao_charge_in_the_clean_stack": -0.8}, {"atom": "Hf34", "bonds_angstrom": {"O119": 1.987, "O193": 2.033, "O50": 2.042, "O98": 2.052, "O69": 2.105, "O86": 2.22}, "iao_charge": 1.46, "iao_charge_in_the_clean_stack": 1.5}, {"atom": "O180", "bonds_angstrom": {"N226": 1.502, "Si153": 1.784, "Hf23": 2.299}, "bond_angles_degrees": [69.4, 108.1, 114.7], "iao_charge": -0.53, "iao_charge_in_the_clean_stack": -0.85}], "new_bonds_angstrom": {"Hf8–O71": 2.59, "Hf23–N226": 2.26, "Si131–N226": 1.82, "Si134–N226": 1.79, "O180–N226": 1.5}, "broken_bonds_angstrom": {"Hf28–O89": 2.9, "Hf34–O180": 3.21}, "largest_move_of_a_host_atom_angstrom": {"within 5 Å": 0.83, "beyond": 0.56}, "localised_orbitals": [{"eV": 5.37, "spin": "both", "filling": 0.0, "share_on_the_near_atoms": 0.59, "largest_shares": {"N226": 0.21, "O180": 0.18, "Hf34": 0.07, "Si153": 0.04}}], "included_correction_for_periodic_images_eV": 0.06, "near_atoms_angstrom": {"N226": [-0.43, 0.01, -0.14], "Si131": [0.83, -1.3, 0.0], "Si134": [-1.08, 0.46, 1.47], "O180": [-1.71, 0.01, -0.92], "O76": [1.9, -0.48, 0.91], "Hf23": [-0.09, 1.22, -2.01], "O71": [1.42, -1.57, -1.47], "O196": [0.06, 1.08, 2.4], "O95": [-1.86, -0.93, 1.75], "O61": [0.34, -2.56, 0.88], "O161": [-0.01, 2.67, -0.75], "O58": [-2.13, 1.61, 1.01], "O47": [1.89, 1.11, -2.29], "Si153": [-2.95, 1.15, -0.32], "O193": [-0.47, -0.57, -3.16], "Hf19": [3.18, -0.54, -2.15], "Si155": [0.6, 2.6, 2.82], "Hf34": [-2.31, -0.97, -3.92], "O98": [-3.82, 0.2, -3.16], "O50": [-3.31, -2.47, -2.97], "O119": [-2.13, 0.57, -5.16], "O69": [-1.32, -2.54, -4.9], "O86": [-3.92, -1.26, -5.41], "Hf2": [4.87, 4.78, -7.93], "O92": [3.93, 0.84, -9.96], "Hf26": [2.01, 4.66, -9.83], "O183": [1.8, 2.91, -10.94], "O89": [3.95, 4.32, -9.92], "O75": [3.11, 2.76, 10.88], "O212": [1.74, 0.46, -11.51], "Hf28": [3.51, 2.04, -11.65], "O216": [4.47, 0.42, 11.92], "Hf31": [-5.08, 4.86, -10.85], "O115": [5.29, 2.99, -11.61]}}, "change of HSE06's formation energy in a cell of twice the area, eV": 0.08}, {"charge": "0", "formation_energy_eV": {"HSE06": 4.99, "HISS": 5.12, "r²SCAN": 4.88}, "in_HSE06": {"net_spin_moment_mu_B": 1, "atoms": [{"atom": "N226", "bonds_angstrom": {"Si131": 1.736, "Si134": 1.738, "Hf23": 2.269}, "bond_angles_degrees": [114.8, 117.7, 127.4], "iao_charge": -0.75}], "new_bonds_angstrom": {"Hf23–N226": 2.27, "Si131–N226": 1.74, "Si134–N226": 1.74}, "largest_move_of_a_host_atom_angstrom": {"within 5 Å": 0.11, "beyond": 0.03}, "hirshfeld_spins": {"N226": 0.72}, "hyperfine_couplings_MHz": [{"atom": "N226", "isotope": "N-14", "isotropic": 26.0, "principal_values": [-14.3, -13.7, 106.0]}, {"atom": "Si134", "isotope": "Si-29", "isotropic": 33.3, "principal_values": [32.9, 33.3, 33.9]}, {"atom": "Si131", "isotope": "Si-29", "isotropic": 30.4, "principal_values": [29.4, 30.3, 31.3]}, {"atom": "O76", "isotope": "O-17", "isotropic": -14.2, "principal_values": [-25.5, -8.6, -8.5]}], "localised_orbitals": [{"eV": 2.63, "spin": "down", "filling": 0.0, "share_on_the_near_atoms": 0.97, "largest_shares": {"N226": 0.7}}], "included_correction_for_periodic_images_eV": 0.0, "near_atoms_angstrom": {"N226": [0.0, 0.0, 0.0], "Si131": [1.15, -1.24, 0.39], "Si134": [-1.13, 0.47, 1.23], "Hf23": [-0.19, 1.13, -1.95], "O95": [-1.9, -0.92, 1.45], "O76": [2.17, -0.45, 1.38], "O71": [1.78, -1.68, -1.01], "O196": [-0.22, 1.18, 2.37], "O58": [-2.12, 1.54, 0.54], "O180": [-2.14, 0.12, -1.61], "O161": [0.06, 2.64, -0.74], "O61": [0.45, -2.42, 1.23], "O47": [1.81, 1.03, -2.27], "O193": [-0.33, -0.64, -3.1], "Si153": [-3.1, 1.08, -0.7], "Hf19": [3.15, -0.57, -2.03], "Si155": [0.39, 2.64, 2.83]}}, "change of HSE06's formation energy in a cell of twice the area, eV": -0.01, "higher_forms_without_the_electronic_search": {"r²SCAN": [{"eV_higher": 1.95, "net_spin_moment_mu_B": 1, "new_bonds_angstrom": {"Hf8–O71": 2.04, "Hf9–O100": 2.24, "Hf14–O50": 2.29, "Hf23–O71": 2.38, "Hf23–N226": 2.28, "Hf39–O105": 2.37, "O95–Si131": 1.65, "Si131–N226": 1.73, "Si134–O161": 1.64, "Si134–N226": 1.74}, "broken_bonds_angstrom": {"Hf9–O204": 3.04, "Hf11–O69": 3.16, "Hf20–O50": 3.12, "Hf28–O89": 3.13, "O71–Si131": 3.36, "O95–Si134": 2.98}}]}}, {"charge": "−1", "formation_energy_eV": {"HSE06": 6.71, "HISS": 7.45, "r²SCAN": 5.92}, "in_HSE06": {"net_spin_moment_mu_B": 0, "atoms": [{"atom": "N226", "bonds_angstrom": {"Si131": 1.66, "Si134": 1.669, "Hf23": 2.076}, "bond_angles_degrees": [114.3, 116.1, 129.6], "iao_charge": -1.15}], "new_bonds_angstrom": {"Hf23–N226": 2.08, "Si131–N226": 1.66, "Si134–N226": 1.67}, "largest_move_of_a_host_atom_angstrom": {"within 5 Å": 0.16, "beyond": 0.1}, "localised_orbitals": [{"eV": 0.99, "spin": "both", "filling": 1.0, "share_on_the_near_atoms": 0.94, "largest_shares": {"N226": 0.6}}], "included_correction_for_periodic_images_eV": 0.08, "near_atoms_angstrom": {"N226": [0.04, 0.0, -0.04], "Si134": [-1.05, 0.43, 1.16], "Si131": [1.13, -1.18, 0.36], "Hf23": [-0.18, 1.07, -1.81], "O95": [-1.92, -0.89, 1.5], "O58": [-2.06, 1.52, 0.47], "O196": [-0.25, 1.16, 2.39], "O71": [1.82, -1.68, -1.02], "O76": [2.22, -0.53, 1.41], "O61": [0.46, -2.41, 1.19], "O180": [-2.2, 0.11, -1.66], "O161": [0.06, 2.77, -0.86], "O47": [1.82, 1.03, -2.26], "O193": [-0.33, -0.61, -3.12], "Si153": [-3.1, 1.08, -0.71], "Hf19": [3.16, -0.55, -2.01], "Si155": [0.38, 2.62, 2.81]}}, "change of HSE06's formation energy in a cell of twice the area, eV": -0.02, "higher_forms_without_the_electronic_search": {"r²SCAN": [{"eV_higher": 1.82, "net_spin_moment_mu_B": 0, "new_bonds_angstrom": {"Hf8–O71": 2.04, "Hf9–O100": 2.46, "Hf14–O100": 2.75, "Hf23–O71": 2.28, "Hf23–N226": 2.09, "O95–Si131": 1.68, "Si131–N226": 1.68, "Si134–O161": 1.66, "Si134–N226": 1.67}, "broken_bonds_angstrom": {"O71–Si131": 3.32, "O95–Si134": 2.99}}]}}], "to_add_to_HSE06's_formation_energies_eV": {"with O from amorphous SiO₂ that is in equilibrium with the element Si": -4.29}, "charges_tried_and_not_held": {"HSE06": {"+5": "the charge or a change of bonds went elsewhere in the stack"}, "r²SCAN": {"+5": "the charge or a change of bonds went elsewhere in the stack", "+3": "the charge or a change of bonds went elsewhere in the stack", "+2": "a hole lay in the stack's own filled states, wholly or in part", "+1": "a hole lay in the stack's own filled states, wholly or in part"}}, "agreement_of_the_functionals": {"formation_energies_of_one_sign": "3 of 3"}, "run_times": ["r²SCAN relaxation in our DFT code (225 atoms): 109 s on 16 vCPUs (AMD EPYC).", "search of the defect's forms with the learned potential PET-MAD, 2 runs (225 atoms): 145 to 177 s each on 16 vCPUs (Intel Xeon).", "r²SCAN single point with a search for lower states in our DFT code (225 atoms): 203 s on 16 vCPUs (AMD EPYC).", "r²SCAN rough single points on the proposed forms in our DFT code, 4 runs (225 atoms): 119 to 473 s each on 16 vCPUs (AMD EPYC 9755, Intel Xeon, Intel Xeon 6975P-C).", "r²SCAN relaxation in our DFT code, 22 runs (225 atoms): 12 to 31 s each on one H100.", "relaxations with a learned potential, and not DFT, 4 runs (225 atoms): 7 to 13 s each on one shared H100.", "r²SCAN single point with a search for lower states in our DFT code, 2 runs (225 atoms): 15 s each on one H100.", "HSE06 relaxation in our DFT code (225 atoms): 633 s on 16 vCPUs (AMD EPYC).", "HSE06 single point with a search for lower states in our DFT code (225 atoms): 48 s on one H200.", "HSE06 relaxation in our DFT code, 9 runs (225 to 450 atoms): 16 to 143 s each on one H100.", "HSE06 single point with a search for lower states in our DFT code, 5 runs (225 atoms): 46 to 57 s each on one H100.", "HISS single point with a search for lower states in our DFT code, 3 runs (225 atoms): 62 to 65 s each on one H100.", "HISS single point with a search for lower states in our DFT code (225 atoms): 75 s on one H200.", "TASK single point with a search for lower states in our DFT code, 3 runs (225 atoms): 15 to 16 s each on one H100.", "TASK single point with a search for lower states in our DFT code (225 atoms): 191 s on 16 vCPUs (AMD EPYC)."]}